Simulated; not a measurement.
{"formula": "CrO3", "space_group": "P2_1/c", "property": "refractive index and optical absorption", "method": {"name": "r²SCAN+rVV10 by independent particles, moved to HSE06's gap, without excitons, local fields, phonons or spin–orbit coupling", "program": "dft", "known_error": "In our tests on 54 crystals with direct gaps over 1.2 eV, it missed the refractive index measured below the gap by 3% on average, while Abbe numbers were about a quarter too high, and absorption near the edge was often only half the measured."}, "notes": ["Local fields would lower the index and the absorption most for light polarised perpendicular to its chains.", "The chromate ion also absorbs light below this gap, by an excitation within the ion, so the gap is no edge of absorption. The onsets and the Abbe number are then too high, and the index too low.", "The onsets share the error of HSE06's gap. We have no test on chromates, and in our tests on 35 oxides of other early transition metals with wide gaps, HSE06 lay 1.0 eV above the measured edge of absorption on average.", "Coordinates of k are in the reciprocal axes of the conventional cell.", "The remaining notes are on the crystal's structure and ground state.", "The gap in r²SCAN+rVV10 is typically 20 to 30% too narrow, by our tests."], "values": {"refractive_index_at_long_wavelengths": 2.14, "electronic_permittivity": 4.59, "refractive_index_at_589_nm": 2.25, "refractive_index_at_589_nm_by_polarisation": {"along c": 2.21, "along b": 2.24, "perpendicular to the bc plane": 2.3}, "birefringence_at_long_wavelengths": 0.065, "birefringence_at_589_nm": 0.091, "abbe_number": 13, "onset_of_direct_absorption_at_1_per_μm_eV": 3.21, "onset_above_band_gap_eV": 0.07, "onset_of_direct_absorption_at_10_per_μm_eV": 3.77, "direct_absorption_at_589_nm_per_μm": 0, "efficiency_of_an_ideal_solar_cell_0.5_μm_thick_by_direct_absorption_percent": 2.7}, "measured": ["Measured on CrO3 (Ama2): refractive index 1.874 (film, at 564 nm).", "Measured on CrO3 (Ama2): refractive index 1.634 (film, at 193 nm).", "Measured on CrO3 (Ama2): refractive index 1.722 (film, at 248 nm)."], "structure": {"cell": {"a": 6.289, "b": 4.623, "c": 8.257, "beta": 107.9}, "sites": [["Cr", "4e", 0.1735, 0.0146, 0.2927], ["O", "4e", -0.0034, 0.2426, 0.6502], ["O", "4e", 0.3138, 0.1805, 0.4549], ["O", "4e", 0.3307, 0.6365, 0.7046]], "relaxed_in": "r²SCAN+rVV10", "starting_structure": "a calculated one from the Alexandria database"}, "ground_state": {"method": "r²SCAN+rVV10", "program": "dft", "energy_above_hull_meV_per_atom": 78, "magnetic_order": "none"}, "notes_on_the_results": {"notes": ["Every transition is moved up by 1.15 eV, which makes the least direct gap 3.15 eV, as in HSE06. That is also its band gap, to within 0.02 eV.", "The transition across r²SCAN+rVV10's least direct gap, at the zone-boundary point k = (0.5, 0, 0), is weak: its Kane energy 2|p|²/m is 0.08 eV, as a mean over polarisations. The first transition at that point whose mean Kane energy is 1 eV or more lies 2.38 eV higher.", "Some polarisation reaches 1 per μm at 3.16 eV, and at 3.36 eV all of them do, a spread of 0.20 eV. The first polarisation lies at 51° from a and the last along b, 90° apart.", "Up to 10 eV, the mean ε₂, smoothed by 0.1 eV, has peaks of 7.7 at 5.1 eV, 6.2 at 6.4 eV and 4.8 at 7.9 eV.", "Sunlight (AM1.5G) offers 1.2 mA/cm² above the band gap of 3.14 eV, of which a film 500 nm thick on a mirror, with no reflection at its front, absorbs 1.0. With only the radiative loss of a perfect absorber with that gap, a film's efficiency would be 2.7%.", "The remaining notes are on the crystal's structure and ground state.", "Another structure of this formula, one from the Materials Project in space group Ama2, lies 36 meV per atom below the crystal."]}, "run_times": {"this_property": ["HSE06 single point with band energies (16 atoms, 50 k-points, bands at 8 k-points): 21 s on 16 vCPUs (AMD EPYC).", "r²SCAN+rVV10 single point with independent-particle optics (16 atoms, 72 k-points, 36-point k-mesh for the optics, 133 bands, k·p interpolation between the k-points): 56 s on 4 vCPUs (AMD EPYC).", "r²SCAN+rVV10 single point with independent-particle optics (16 atoms, 72 k-points, 1 k-point for the optics, 44 empty bands): 26 s on 4 vCPUs (AMD EPYC).", "Together these used 11 vCPU-minutes."]}}